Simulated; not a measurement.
{"formula": "Ba2Cu4Te4O11Cl4", "space_group": "P-1", "property": "Bader charges", "method": {"name": "r²SCAN+U (U = 3 eV on Cu), with Bader's analysis of the density", "program": "our DFT code", "known_error": "In our tests on over 100 crystals, our DFT code's and VASP's mean charges of an element differed by 0.01 e in the median, and by about 0.3 e at most, in perchlorates, where our DFT code's match a calculation with all the electrons."}, "notes": ["Sites are numbered by element in the order of the structure's list, and are given only where an element's atoms differ by 0.05 e or more.", "A Bader charge is not an oxidation state: in a salt it's usually smaller, and in an alloy it also counts how the atoms share the space.", "Our own script averages the atoms' charges, and gives any maximum of the density on a bond between two like atoms of a non-metal or metalloid to those atoms.", "The values leave out spin–orbit coupling.", "The remaining notes are on the crystal's structure and ground state.", "In our tests on ten oxides and oxychlorides of divalent Cu, the gap in r²SCAN with a U missed measured ones by 0.4 eV on average, and was from 1.0 too narrow to 0.4 too wide.", "r²SCAN+U can choose the wrong magnetic order, or give one to a crystal that really has none."], "structure": {"cell": {"a": 9.266, "b": 9.275, "c": 12.224, "alpha": 110.77, "beta": 98.38, "gamma": 108.34}, "sites": [["Ba", "2i", 0.0187, 0.2798, 0.0501], ["Ba", "2i", 0.4788, 0.216, 0.942], ["Cu", "2i", 0.1868, 0.4004, 0.8287], ["Cu", "2i", 0.2303, 0.1004, 0.5149], ["Cu", "2i", 0.3072, 0.4375, 0.4816], ["Cu", "2i", 0.3155, 0.1019, 0.172], ["Te", "2i", 0.0256, 0.9755, 0.7425], ["Te", "2i", 0.219, 0.7792, 0.2594], ["Te", "2i", 0.2706, 0.7464, 0.7621], ["Te", "2i", 0.4482, 0.5239, 0.2355], ["Cl", "2i", 0.1298, 0.4579, 0.3432], ["Cl", "2i", 0.1563, 0.3189, 0.5895], ["Cl", "2i", 0.3708, 0.0425, 0.6443], ["Cl", "2i", 0.4672, 0.294, 0.4101], ["O", "2i", 0.0217, 0.6188, 0.1477], ["O", "2i", 0.0885, 0.055, 0.1467], ["O", "2i", 0.1259, 0.9474, 0.3345], ["O", "2i", 0.1654, 0.1963, 0.8503], ["O", "2i", 0.1942, 0.9088, 0.8473], ["O", "2i", 0.2285, 0.6361, 0.8634], ["O", "2i", 0.2781, 0.8725, 0.1509], ["O", "2i", 0.3079, 0.5879, 0.1518], ["O", "2i", 0.3301, 0.2946, 0.1342], ["O", "2i", 0.4161, 0.4527, 0.8628], ["O", "2i", 0.4798, 0.885, 0.8607]], "relaxed_in": "r²SCAN+U (U = 3 eV on Cu)", "starting_structure": "a calculated one from the Materials Project"}, "values": {"mean_charges_e": {"Ba": 1.67, "Cu": 0.93, "Te": 2.34, "Cl": -0.7, "O": -1.24}, "charges_of_unlike_sites_e": {"Cu1": 1.24, "Cu2": 0.63, "Cu3": 0.61, "Cu4": 1.24, "Te1": 2.37, "Te2": 2.38, "Te3": 2.31, "Te4": 2.29}, "mean_basin_volumes_Å3": {"Ba": 23.2, "Cu": 12.8, "Te": 19.3, "Cl": 28.7, "O": 14.0}}, "ground_state": {"method": "r²SCAN+U", "program": "our DFT code", "energy_above_hull_meV_per_atom": 0, "magnetic_order": "ferrimagnetic"}, "notes_on_the_results": {"notes": ["The remaining notes are on the crystal's structure and ground state.", "Its opposed Cu moments are equal, as in an antiferromagnet, and it counts as ferrimagnetic only because no symmetry relates their sites."]}, "run_times": {"this_property": ["Our DFT code, r²SCAN+U single point with Bader charges (50 atoms, 48 k-points, spin-polarised): 3.7 min on 16 vCPUs (AMD EPYC)."]}}